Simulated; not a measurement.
{"formula": "InAlSe2", "space_group": "P-1", "property": "electric field gradients and quadrupole couplings", "method": {"name": "r²SCAN+rVV10", "program": "dft", "known_error": "In our tests on 74 crystals, 83 quadrupole couplings of various elements lay typically 10% from the measured ones, and within 25% four times in five, though small ones can be far off."}, "notes": ["The gradients are for atoms at rest. Vzz is the tensor's principal value of largest size. A coupling is the size of eQVzz/h, for the isotope's tabulated quadrupole moment Q (Stone, IAEA, INDC(NDS)-0833, 2021). A site's number counts its element's sites in the structure's order.", "Spin–orbit coupling is left out, which can move the gradients at and beside In. In our tests it moved some heavy elements' by next to nothing, and Bi's in Bi₂Se₃ by over half."], "caution": "Some of these results are doubtful; see the notes after them.", "values": {"sites": {"In": {"Vzz_1e21_V_per_m2": 3.99, "asymmetry": 0.87, "isotope": "115In", "quadrupole_coupling_size_MHz": 74.5, "highest_NQR_line_MHz": 11.6}, "Al": {"Vzz_1e21_V_per_m2": 0.62, "asymmetry": 0.94, "Vzz_axis": "at 53° to its shortest bond (to Se)", "isotope": "27Al", "quadrupole_coupling_size_MHz": 2.2, "highest_NQR_line_MHz": 0.588}, "Se1": {"Vzz_1e21_V_per_m2": -10.5, "asymmetry": 0.56}, "Se2": {"Vzz_1e21_V_per_m2": 6.08, "asymmetry": 0.91}}}, "structure": {"cell": {"a": 6.158, "b": 6.362, "c": 6.974, "alpha": 104.51, "beta": 102.56, "gamma": 118.32}, "sites": [["In", "2i", 0.2139, 0.1929, 0.4006], ["Al", "2i", 0.2534, 0.5153, 0.0002], ["Se", "2i", 0.1461, 0.6483, 0.2987], ["Se", "2i", 0.3254, 0.1712, 0.9962]], "relaxed_in": "r²SCAN+rVV10", "starting_structure": "a calculated one from the Alexandria database"}, "ground_state": {"method": "r²SCAN+rVV10", "program": "dft", "energy_above_hull_meV_per_atom": 62, "magnetic_order": "none"}, "notes_on_the_results": {"notes": ["By Löwdin's projections, Al's p orbital along the axis of Vzz holds 0.55 electrons, and the two across it 0.56 each on average. These counts move charge from anions to cations, so they compare only between sites with like neighbours, and to about 0.03 electron. In our tests an imbalance of under 0.2 electron followed the gradient poorly.", "Where the asymmetry is near 1, Vzz's sign and axis say little.", "The remaining notes are on the crystal's structure and ground state.", "The crystal's relaxation began in space group P1 with 8 atoms in the primitive cell, and ended within 0.03 Å of the higher symmetry of space group P-1.", "The crystal lies 62 meV per atom above another structure of this formula, one from OQMD in space group I4/mcm.", "At its size, the gap in r²SCAN+rVV10 is typically 20 to 40% too narrow, by our tests, and can be under half the real one."]}, "run_times": {"this_property": ["r²SCAN+rVV10 single point with electric field gradients (8 atoms, 6×6×6 k-mesh): 14 s on 16 vCPUs (Intel Xeon).", "r²SCAN+rVV10 single point (8 atoms, 6×6×6 k-mesh): 22 s on 16 vCPUs (Intel Xeon).", "Together these used 9.6 vCPU-minutes."]}}